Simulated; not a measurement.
{"formula": "BaAg2SiTe3Se", "space_group": "P1", "property": "Bader charges", "method": {"name": "r²SCAN+rVV10, with Bader's analysis of the density", "program": "our DFT code", "known_error": "In our tests on over 100 crystals, our DFT code's and VASP's mean charges of an element differed by 0.01 e in the median, and by about 0.3 e at most, in perchlorates, where our DFT code's match a calculation with all the electrons."}, "notes": ["A Bader charge is not an oxidation state: in a salt it's usually smaller, and in an alloy it also counts how the atoms share the space.", "Our own script averages the atoms' charges, and gives any maximum of the density on a bond between two like atoms of a non-metal or metalloid to those atoms.", "The values leave out spin–orbit coupling.", "The remaining notes are on the crystal's structure and ground state.", "The ground state's two gaps alone don't show whether spin–orbit coupling has inverted the bands.", "r²SCAN+rVV10 puts Cu's and Ag's filled d levels too high, so such a compound's gap is typically 0.6 to 1.1 eV too narrow, and can close."], "values": {"mean_charges_e": {"Ag": 0.18, "Ba": 1.45, "Si": 1.27, "Te": -0.67, "Se": -1.08}, "mean_basin_volumes_Å3": {"Ag": 23.3, "Ba": 28.4, "Si": 13.5, "Te": 39.3, "Se": 33.6}}, "structure": {"cell": {"a": 6.683, "b": 6.828, "c": 6.852, "alpha": 112.75, "beta": 113.96, "gamma": 100.95}, "sites": [["Ag", "1a", 0, 0, 0], ["Ag", "1a", 0.3298, 0.3334, 0.959], ["Ba", "1a", 0.1504, 0.6768, 0.4561], ["Si", "1a", 0.6837, 0.1622, 0.4627], ["Te", "1a", 0.3242, 0.8071, 0.0724], ["Te", "1a", 0.6249, 0.5151, 0.4632], ["Te", "1a", 0.6971, 0.1958, 0.8477], ["Se", "1a", 0.0277, 0.1531, 0.4764]], "relaxed_in": "r²SCAN+rVV10", "starting_structure": "a calculated one from the Open Quantum Materials Database"}, "ground_state": {"method": "r²SCAN+rVV10", "program": "our DFT code", "energy_above_hull_meV_per_atom": 35, "magnetic_order": "none"}, "run_times": {"this_property": ["Our DFT code, r²SCAN+rVV10 single point with Bader charges (8 atoms, 180 k-points): 21 s on 16 vCPUs (AMD EPYC)."]}}